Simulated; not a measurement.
{"series": "Loss of Br from WBrZ5 as a radical, in the gas", "what_changes": "the ligand Z, which stays", "about": "These values are gathered from the members' own records, and the series may have further members that aren't given here. A pair of members is compared in the methods that have both. The methods disagree on it if two put it in opposite orders, each by more than any stated margin, and it's otherwise too close to tell if one is within that margin. Signs are counted likewise. A percentage is null where the mean size is within the margin. Agreement between methods doesn't show that they're right.", "quantities": [{"quantity": "the reaction's enthalpy at 298 K, in kJ/mol", "methods_and_checks": ["Single points, in Gaussian bases, on PBE0-D3(BJ) structures, with shared vibrational and spin–orbit terms. CCSD(T) is in a triple-zeta basis, with MP2's correction to quadruple zeta. A member may never have been made. The check that follows covers only the members that are marked as within it. On 30 measured transition metals' bond enthalpies (nearly all to F, Cl or methyl, and none of them to Zr or Hf), ωB97M-V is off by a mean of 18 kJ/mol (4.8%), and passes the marks that were set beforehand."], "members": [{"member": "WF5Br (Z = F)", "note": "It's within the check.", "ωB97M-V": 223.9, "PBE0-D3(BJ)": 252.2, "r²SCAN-D4": 289.7, "ωB97M(2)": 253.0, "CCSD(T)": 247.6}, {"member": "WCl5Br (Z = Cl)", "note": "It's within the check. ωB97M-V's reaction energy is 30 kJ/mol below CCSD(T)'s 161 (both electronic), so the main value is unsure. WCl5 has a degenerate ground state, whose spin–orbit lowering (about 13 kJ/mol to first order) is treated only roughly, and may be missed in part or wholly. Every method shares that error.", "ωB97M-V": 105.1, "PBE0-D3(BJ)": 148.1, "r²SCAN-D4": 174.7, "ωB97M(2)": 143.0, "CCSD(T)": 135.4}, {"member": "WBr6 (Z = Br)", "note": "It's within the check. ωB97M-V's reaction energy is 34 kJ/mol below CCSD(T)'s 149 (both electronic), so the main value is unsure. WBr5 has a degenerate ground state, whose spin–orbit lowering (about 14 kJ/mol to first order) is treated only roughly, and may be missed in part or wholly. Every method shares that error.", "ωB97M-V": 88.9, "PBE0-D3(BJ)": 137.0, "r²SCAN-D4": 161.9, "ωB97M(2)": 131.9, "CCSD(T)": 122.5}], "agreement": {"margin": 4.0, "all methods": {"on_each_member's_sign": {"agree": 3, "disagree": 0}, "on_each_pair's_order": {"agree": 3, "disagree": 0}}, "PBE0-D3(BJ) against ωB97M-V": {"on_each_member's_sign": {"agree": 3, "disagree": 0}, "on_each_pair's_order": {"agree": 3, "disagree": 0}, "mean_difference": 39.8, "mean_absolute_difference_as_percent_of_the_mean_size": 28.6, "mean_absolute_difference_in_changes_between_members_as_percent_of_their_mean_size": 14.7}, "r²SCAN-D4 against ωB97M-V": {"on_each_member's_sign": {"agree": 3, "disagree": 0}, "on_each_pair's_order": {"agree": 3, "disagree": 0}, "mean_difference": 69.5, "mean_absolute_difference_as_percent_of_the_mean_size": 49.9, "mean_absolute_difference_in_changes_between_members_as_percent_of_their_mean_size": 5.3}, "ωB97M(2) against ωB97M-V": {"on_each_member's_sign": {"agree": 3, "disagree": 0}, "on_each_pair's_order": {"agree": 3, "disagree": 0}, "mean_difference": 36.7, "mean_absolute_difference_as_percent_of_the_mean_size": 26.3, "mean_absolute_difference_in_changes_between_members_as_percent_of_their_mean_size": 10.3}, "CCSD(T) against ωB97M-V": {"on_each_member's_sign": {"agree": 3, "disagree": 0}, "on_each_pair's_order": {"agree": 3, "disagree": 0}, "mean_difference": 29.2, "mean_absolute_difference_as_percent_of_the_mean_size": 21.0, "mean_absolute_difference_in_changes_between_members_as_percent_of_their_mean_size": 7.3}}}, {"quantity": "the length of the bond that breaks, in Å", "methods_and_checks": ["Relaxed in PBE0-D3(BJ), in the DFT code. On 33 measured gas-phase bond lengths, PBE0-D3(BJ) is off by a mean of 0.009 Å (0.5%), and passes the marks that were set beforehand."], "members": [{"member": "WF5Br (Z = F)", "PBE0-D3(BJ)": 2.411}, {"member": "WCl5Br (Z = Cl)", "PBE0-D3(BJ)": 2.439}, {"member": "WBr6 (Z = Br)", "PBE0-D3(BJ)": 2.446}]}]}